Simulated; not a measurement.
{"formula": "RhInSb", "space_group": "F-43m", "property": "orbital make-up of the electronic states", "method": {"name": "r²SCAN, with Löwdin's projections of the states", "program": "our DFT code", "known_error": "In our tests on 61 crystals, our DFT code and VASP agreed within 0.05 eV on a centre and 1 point on a share nine times in ten, but another choice of orbitals often changes a share by 10 to 60% of itself, and typically moves a centre by 0.1 eV, or by 0.3 for an early metal's d and 0.7 for a metal's p."}, "notes": ["Our DFT code projects the states on free atoms' orbitals, made orthogonal by Löwdin's method, and our own script averages over energy, so counts and shares are approximate.", "A shell's centre is the mean energy of the middle 80% of its filled states, over all its element's atoms, and its marks are the means around their 10% and 90% points. Its count includes its share of the bonds, so a formally empty shell has one too.", "Energies are from the Fermi level, and states are counted down to −12 eV, or −17 for In 5s, In 5p, Sb 5s and Sb 5p. A shell may have gaps between its marks, so its centre is a mean and needn't be a level. Weight in a distant band can pull a mark far out, and the centre too.", "Densities of states are of both spins, and are converged to about 5%, except beside narrow peaks and in dips. Those at the Fermi level are averaged over about 0.1 eV, so beside a steep edge they take in its tail.", "The rest of the states lies in shells that aren't named, such as most elements' outer s, or in no orbital, as between the atoms. Most metals' empty p shells aren't projected on, so their neighbours' counts and shares take in part of that weight.", "These states are calculated without spin–orbit coupling, which would split In 5p and Sb 5p."], "values": {"filled_shells": {"Rh 4d": {"electrons_per_atom": 8.5, "centre_eV": -2.43, "lower_mark_eV": -4.5, "upper_mark_eV": -0.9}, "In 5s": {"electrons_per_atom": 1.2, "centre_eV": -5.85, "lower_mark_eV": -8.7, "upper_mark_eV": -1.8}, "In 5p": {"electrons_per_atom": 1.9, "centre_eV": null, "lower_mark_eV": null, "upper_mark_eV": -0.6}, "Sb 5s": {"electrons_per_atom": 1.5, "centre_eV": -9.77, "lower_mark_eV": -11.1, "upper_mark_eV": -4.0}, "Sb 5p": {"electrons_per_atom": 3.1, "centre_eV": -3.74, "lower_mark_eV": -6.6, "upper_mark_eV": -0.7}}, "states_at_the_fermi_level_per_eV_per_atom": 0.41, "mean_states_per_eV_per_atom_in_ranges_from_the_fermi_level": {"−1.5 to 0 eV": 0.67, "−0.3 to 0 eV": 0.46, "0 to 0.3 eV": 0.35, "0 to 1.5 eV": 0.31}, "shares_at_the_fermi_level_percent": {"Sb 5p": 36, "Rh 4d": 32, "In 5p": 21, "Sb 5s": 3, "In 5s": 3, "the rest": 5}, "states_at_the_fermi_level_per_eV_per_atom_of_its_element": {"Rh 4d": 0.4, "In 5s": 0.037, "In 5p": 0.25, "Sb 5s": 0.038, "Sb 5p": 0.45}}, "structure": {"cell": {"a": 6.349}, "sites": [["Rh", "4a", 0, 0, 0], ["In", "4c", 0.25, 0.25, 0.25], ["Sb", "4d", 0.75, 0.75, 0.75]], "relaxed_in": "r²SCAN", "starting_structure": "a calculated one, made by putting other elements into a structure from the Materials Project or the Crystallography Open Database and relaxing it with the learned potential PET-OMat"}, "ground_state": {"method": "r²SCAN", "program": "our DFT code", "energy_above_hull_meV_per_atom": 46, "magnetic_order": "none"}, "notes_on_the_results": {"notes": ["Part of In 5p lies far down, among the s bands, which pull its lower mark down to −10.3 eV, and can pull its centre too, which comes out at −3.96 eV, so neither is given as a value.", "Within 1.5 eV of the Fermi level the density of states, per eV and atom and averaged over about 0.1 eV, is highest (0.84) at −0.85 eV. It stays above half of that from −2.68 to −0.03 eV, which reaches beyond those 1.5 eV. Within 1.5 eV of the Fermi level it is lowest (0.22) at +0.75 eV."]}, "run_times": {"this_property": ["Our DFT code, r²SCAN single point with density of states (3 atoms, 10×10×10 k-mesh, 18×18×18 k-mesh for the density of states): 14 s on 4 vCPUs (AMD EPYC)."]}}